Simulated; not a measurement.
{"formula": "Sc5Ni2Sb", "space_group": "I4/mcm", "property": "electric field gradients and quadrupole couplings", "method": {"name": "r²SCAN", "program": "our DFT code", "known_error": "In our tests on 74 crystals, none a known magnet or with a U, 83 quadrupole couplings lay typically 10% from the measured ones, but small ones can be far off, and in four salts with nearly degenerate d orbitals Fe's Mössbauer splittings were mostly 1.6 to 3 times too large."}, "notes": ["The gradients are for atoms at rest. Vzz is the tensor's principal value of largest size. A coupling is the size of eQVzz/h, for the isotope's tabulated quadrupole moment Q (Stone, IAEA, INDC(NDS)-0833, 2021). A site's number counts its element's sites in the structure's order.", "Spin–orbit coupling is left out, which can move the gradients at and beside Sb. In our tests it moved some heavy elements' by next to nothing, and Bi's in Bi₂Se₃ by over half.", "The gradient at Ni is less sure than the known error says. In our repeats of gradients over 0.3 × 10²¹ V/m² that passed our other checks, our DFT code's and VASP's sizes differed by over a quarter at 17 of 48 sites of Ni and 12 of 44 of Ir, against 4% of all others.", "The gradients are those of the magnetic state, whose order, uneven filling of the orbitals or slight distortion can give a site a gradient or an asymmetry that the structure's symmetry forbids. Where it makes a site's atoms differ, the largest is given. An NQR line leaves out the hyperfine field of that order, which would split it."], "caution": "Some of these results are doubtful; see the notes after them.", "structure": {"cell": {"a": 7.128, "c": 12.485}, "sites": [["Sc", "4c", 0, 0, 0], ["Sc", "16l", 0.1556, 0.6556, 0.137], ["Ni", "8h", 0.3683, 0.8683, 0], ["Sb", "4a", 0, 0, 0.25]], "relaxed_in": "r²SCAN", "starting_structure": "a calculated one, made by putting other elements into a structure from the Materials Project or the Crystallography Open Database and relaxing it with the learned potential PET-OMat"}, "values": {"sites": {"Sc1": {"Vzz_1e21_V_per_m2": 3.69, "asymmetry": 0.0, "isotope": "45Sc", "quadrupole_coupling_size_MHz": 19.6, "highest_NQR_line_MHz": 4.2}, "Sc2": {"Vzz_1e21_V_per_m2": 1.35, "asymmetry": 0.7, "isotope": "45Sc", "quadrupole_coupling_size_MHz": 7.16, "highest_NQR_line_MHz": 1.45}, "Ni": {"Vzz_1e21_V_per_m2": 3.36, "asymmetry": 0.67, "isotope": "61Ni", "quadrupole_coupling_size_MHz": 13.2, "highest_NQR_line_MHz": 7.07}, "Sb": {"Vzz_1e21_V_per_m2": 1.15, "asymmetry": 0.0, "Vzz_axis": "along c (towards a neighbouring Sc)", "isotope": "121Sb", "quadrupole_coupling_size_MHz": 15.1, "highest_NQR_line_MHz": 4.54}}}, "ground_state": {"method": "r²SCAN", "program": "our DFT code", "energy_above_hull_meV_per_atom": 15, "magnetic_order": "ferromagnetic", "kind_of_order_is_decided_in_this_method": false}, "notes_on_the_results": {"notes": ["By Löwdin's projections, Sb's p orbital along the axis of Vzz holds 1.37 electrons, and the two across it 1.39 each on average. These counts move charge from anions to cations, so they compare only between sites with like neighbours, and to about 0.03 electron. In our tests an imbalance of under 0.2 electron followed the gradient poorly.", "At Sc1, Sc2 and Ni, a coarser mesh of k-points may change the gradient by up to a quarter, or by 0.04 × 10²¹ V/m² where it is small.", "The remaining notes are on the crystal's structure and ground state.", "The magnetic order is undecided, since the lowest states are too close to rank with confidence. DFT often gives a metal weak moments that the real one lacks, so this one's may not be real."]}, "run_times": {"this_property": ["Our DFT code, r²SCAN single point with electric field gradients, 2 runs (16 atoms, spin-polarised): 34 s (288 k-points) and 55 s (600 k-points) on 16 vCPUs (AMD EPYC).", "Our DFT code, r²SCAN single point (16 atoms, 288 k-points, spin-polarised): 39 s on 16 vCPUs (AMD EPYC).", "Together these used 34 vCPU-minutes."]}}